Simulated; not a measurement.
{"material": "amorphous P₀.₈B₀.₂O₁.₆₇N₀.₄₂ on 4H-SiC", "family": "amorphous insulators on GaN and silicon carbide", "design": {"channel": "4H-SiC", "host": "P", "guest": "B", "share": 0.2, "nitrogen": 0.2}, "what": "one cell of amorphous P₀.₈B₀.₂O₁.₆₇N₀.₄₂", "formula": "B7N15O58P28", "method": "Quenched from the melt with the learned potential PET-MAD, which also gave the vibrations, and relaxed with its cell in r²SCAN (our DFT code). The gap with vibrations is from one snapshot, so its difference from the gap at rest is noisy. A gap is at Γ. It passes over one filled level for every 20 anions, and up to as many empty ones that are spread over fewer than ten atoms. The optical permittivity is from r²SCAN in VASP.", "check_against_measurements": {"summary": "Barriers for holes were compared with 18 photoemission values from three groups, mostly of simple oxides on GaN. A change of insulator within one group's values was 0.63 eV off, against 1.03 eV for predicting no change, but among the metal oxides alone it was hardly better than predicting no change. Barriers for electrons failed the same check (1.6 eV off, no better than no change), and oxynitrides, the interface's own dipole and the other properties are unchecked.", "properties": {"barrier for holes": {"bar": "missed, with an error in a change of 0.63 eV, where 0.5 was allowed and predicting no change gives 1.03", "least_change_taken_as_resolved": "0.65 eV"}}, "failed": {"barrier for electrons": "an error in a change of 1.63 eV, against a bar of 0.50 and 1.60 for predicting no change"}}, "known_limit": "Against 12 measured cases on GaN and SiC, ten of this method's conduction edges were within about 0.8 eV, as often high as low. MgO's was about 3 eV too low, and that of an oxide of Al and Ti 1.5 eV too high. So a change in the barrier for electrons between insulators was no better than predicting none.", "caveats": ["By our own rule, a cell is partly crystallised if its cations' strongest Bragg peak is over half a perfect crystal's. Glassy ones have 0.15 to 0.4 of it, and some lie between.", "The hybrid's gaps of these glasses can miss those of real films by about 2 eV either way. Silica's is 9.9 eV against a measured 8.9 (Afanas'ev and Stesmans, 2000), and MgO's barriers on GaN are 2.3 eV for holes and 0.1 for electrons, against a measured 1.2 and 2.8 (Supardan and colleagues, 2019)."], "quench_ps": 14.4, "partly_crystallised": false, "density_g_cm3": 2.081, "optical_permittivity_zz": 2.254, "gap_ev": {"r2scan": 5.111, "hse06": 6.249, "dielectric_dependent_pbe0": 9.047, "dielectric_dependent_pbe0_with_vibrations": 8.563}, "cations": {"B": {"anions_around": 3.0, "median_bond_angstrom": 1.382}, "P": {"anions_around": 3.929, "median_bond_angstrom": 1.569}}, "largest_force_left_ev_angstrom": 0.051, "structure_from_learned_potential": {"lattice_angstrom": [[11.846, 0.0, 0.0], [0.0, 11.846, 0.0], [0.0, 0.0, 11.846]], "sites_fractional": [["O", 0.6629, 0.9163, 0.4878], ["O", 0.4596, 0.4696, 0.0434], ["O", 0.5071, 0.3092, 0.8315], ["O", 0.2009, 0.5339, 0.6658], ["N", 0.3069, 0.0844, 0.5466], ["O", 0.2044, 0.9712, 0.2075], ["O", 0.1877, 0.9964, 0.9963], ["P", 0.7163, 0.9549, 0.5895], ["P", 0.8843, 0.042, 0.8636], ["O", 0.0418, 0.221, 0.3925], ["P", 0.5893, 0.2395, 0.9112], ["O", 0.6589, 0.0683, 0.6476], ["N", 0.1985, 0.2349, 0.2403], ["P", 0.9128, 0.2198, 0.4399], ["P", 0.1339, 0.5453, 0.9026], ["O", 0.887, 0.351, 0.451], ["P", 0.2776, 0.9952, 0.0948], ["O", 0.124, 0.5826, 0.0271], ["N", 0.063, 0.8183, 0.0267], ["O", 0.8931, 0.1046, 0.7437], ["P", 0.2303, 0.0209, 0.6303], ["P", 0.3681, 0.0226, 0.4414], ["P", 0.5753, 0.5352, 0.0784], ["O", 0.9261, 0.5464, 0.3668], ["N", 0.0188, 0.4237, 0.698], ["N", 0.2973, 0.2703, 0.7718], ["P", 0.0653, 0.5515, 0.6929], ["O", 0.4727, 0.157, 0.691], ["O", 0.5487, 0.4333, 0.3539], ["N", 0.9854, 0.2931, 0.1953], ["B", 0.2004, 0.2054, 0.7673], ["O", 0.409, 0.5967, 0.3791], ["O", 0.3271, 0.3256, 0.0795], ["O", 0.733, 0.7949, 0.0681], ["P", 0.8988, 0.3786, 0.1587], ["N", 0.374, 0.9124, 0.0909], ["B", 0.0841, 0.9147, 0.4855], ["N", 0.5987, 0.6304, 0.9912], ["O", 0.0154, 0.8749, 0.2226], ["B", 0.7352, 0.8622, 0.8026], ["N", 0.9999, 0.9931, 0.8943], ["O", 0.6457, 0.3048, 0.4989], ["O", 0.388, 0.4394, 0.2301], ["P", 0.4088, 0.8183, 0.0021], ["P", 0.8274, 0.2649, 0.9406], ["P", 0.9968, 0.7512, 0.5938], ["B", 0.0314, 0.7928, 0.1338], ["O", 0.9466, 0.4948, 0.1131], ["O", 0.0294, 0.0888, 0.2249], ["O", 0.7304, 0.4914, 0.4334], ["P", 0.2755, 0.833, 0.7907], ["N", 0.4179, 0.5436, 0.7035], ["P", 0.2373, 0.2341, 0.1097], ["P", 0.4199, 0.2732, 0.7328], ["O", 0.359, 0.8727, 0.8817], ["O", 0.2616, 0.5377, 0.8688], ["O", 0.2917, 0.9172, 0.6886], ["O", 0.4531, 0.0914, 0.3844], ["O", 0.6109, 0.1256, 0.8434], ["O", 0.8384, 0.0077, 0.5738], ["O", 0.1336, 0.5044, 0.2246], ["O", 0.811, 0.404, 0.2551], ["P", 0.8449, 0.4563, 0.3782], ["B", 0.4731, 0.4701, 0.6331], ["O", 0.327, 0.9092, 0.4154], ["O", 0.0985, 0.9823, 0.3875], ["O", 0.09, 0.2407, 0.7949], ["O", 0.9094, 0.3299, 0.8587], ["O", 0.9448, 0.8107, 0.6893], ["O", 0.5384, 0.8371, 0.9854], ["O", 0.0933, 0.4157, 0.9102], ["B", 0.8872, 0.096, 0.629], ["P", 0.6493, 0.7523, 0.9882], ["O", 0.5591, 0.4975, 0.5567], ["O", 0.7082, 0.3033, 0.8916], ["O", 0.9326, 0.1849, 0.5672], ["O", 0.1542, 0.8629, 0.8365], ["O", 0.8367, 0.1535, 0.3716], ["O", 0.0166, 0.6831, 0.1752], ["O", 0.8317, 0.3317, 0.0545], ["P", 0.5591, 0.0661, 0.7345], ["O", 0.5549, 0.2236, 0.0267], ["N", 0.8434, 0.1378, 0.9498], ["P", 0.6173, 0.4194, 0.4663], ["N", 0.2841, 0.7153, 0.7437], ["P", 0.0847, 0.9756, 0.2604], ["O", 0.1493, 0.2259, 0.0233], ["O", 0.194, 0.0929, 0.7331], ["O", 0.5147, 0.9548, 0.7556], ["O", 0.5352, 0.5876, 0.2026], ["O", 0.722, 0.8666, 0.6868], ["P", 0.0313, 0.3553, 0.8075], ["P", 0.3022, 0.5851, 0.7395], ["P", 0.0611, 0.5643, 0.1467], ["P", 0.4645, 0.5258, 0.2966], ["O", 0.6624, 0.4499, 0.0989], ["B", 0.3938, 0.4128, 0.1179], ["N", 0.0609, 0.611, 0.8166], ["O", 0.7882, 0.9528, 0.8567], ["O", 0.3171, 0.1196, 0.1036], ["O", 0.6899, 0.7746, 0.8582], ["O", 0.3653, 0.704, 0.0157], ["O", 0.1165, 0.9739, 0.5844], ["P", 0.0901, 0.914, 0.9442], ["O", 0.4494, 0.3519, 0.6349], ["P", 0.0705, 0.2191, 0.2606], ["N", 0.0354, 0.8107, 0.4829], ["N", 0.0128, 0.62, 0.5935]]}, "structure_after_r2scan": {"lattice_angstrom": [[11.861, -0.312, 0.258], [-0.312, 12.1, -0.035], [0.258, -0.035, 11.584]], "sites_fractional": [["O", 0.6536, 0.9428, 0.488], ["O", 0.4764, 0.4617, 0.0498], ["O", 0.513, 0.3088, 0.8481], ["O", 0.2087, 0.5456, 0.6508], ["N", 0.3093, 0.0945, 0.5491], ["O", 0.1945, 0.9766, 0.2121], ["O", 0.1812, 0.9901, 0.9965], ["P", 0.7131, 0.9677, 0.5912], ["P", 0.8867, 0.037, 0.867], ["O", 0.036, 0.2221, 0.383], ["P", 0.5903, 0.2371, 0.9225], ["O", 0.6724, 0.0793, 0.6635], ["N", 0.1931, 0.2257, 0.2271], ["P", 0.9097, 0.221, 0.4411], ["P", 0.1353, 0.5449, 0.898], ["O", 0.8904, 0.3495, 0.4559], ["P", 0.2701, 0.9915, 0.0939], ["O", 0.125, 0.5853, 0.0236], ["N", 0.0555, 0.81, 0.0298], ["O", 0.9123, 0.0967, 0.7451], ["P", 0.2295, 0.0267, 0.6358], ["P", 0.3479, 0.0353, 0.4302], ["P", 0.5824, 0.5429, 0.0868], ["O", 0.943, 0.5348, 0.358], ["N", 0.033, 0.4208, 0.6885], ["N", 0.3071, 0.2686, 0.7815], ["P", 0.0731, 0.5501, 0.6843], ["O", 0.4913, 0.1772, 0.6859], ["O", 0.5613, 0.4261, 0.3588], ["N", 0.9853, 0.2815, 0.1783], ["B", 0.2076, 0.2059, 0.7755], ["O", 0.4031, 0.5581, 0.4012], ["O", 0.3408, 0.315, 0.0732], ["O", 0.7167, 0.8166, 0.0685], ["P", 0.903, 0.369, 0.1536], ["N", 0.3599, 0.9075, 0.0932], ["B", 0.0823, 0.9204, 0.4934], ["N", 0.5867, 0.6424, 0.0027], ["O", 0.0092, 0.8667, 0.231], ["B", 0.7289, 0.8659, 0.7988], ["N", 0.9919, 0.9803, 0.9028], ["O", 0.6485, 0.3102, 0.5117], ["O", 0.3995, 0.4129, 0.2386], ["P", 0.3963, 0.8209, 0.9965], ["P", 0.831, 0.2574, 0.9363], ["P", 0.9942, 0.7426, 0.5977], ["B", 0.0288, 0.7836, 0.1411], ["O", 0.9537, 0.4862, 0.1136], ["O", 0.0175, 0.08, 0.2212], ["O", 0.7443, 0.4889, 0.4346], ["P", 0.2713, 0.8374, 0.7856], ["N", 0.4231, 0.5628, 0.6934], ["P", 0.2443, 0.225, 0.0966], ["P", 0.4309, 0.2809, 0.7429], ["O", 0.352, 0.8816, 0.878], ["O", 0.2627, 0.5422, 0.8585], ["O", 0.285, 0.9209, 0.6815], ["O", 0.4202, 0.1002, 0.3486], ["O", 0.5869, 0.1201, 0.8591], ["O", 0.8417, 0.0086, 0.5747], ["O", 0.141, 0.5043, 0.2208], ["O", 0.8173, 0.3889, 0.2583], ["P", 0.8559, 0.4485, 0.3775], ["B", 0.4824, 0.4844, 0.6369], ["O", 0.2972, 0.9223, 0.4169], ["O", 0.0772, 0.989, 0.394], ["O", 0.0969, 0.2437, 0.7866], ["O", 0.9146, 0.3225, 0.8494], ["O", 0.9224, 0.7887, 0.6908], ["O", 0.5269, 0.841, 0.9787], ["O", 0.094, 0.4156, 0.9075], ["B", 0.8944, 0.0952, 0.6305], ["P", 0.6372, 0.7637, 0.9901], ["O", 0.5748, 0.5054, 0.5589], ["O", 0.7151, 0.2874, 0.8838], ["O", 0.9333, 0.1886, 0.569], ["O", 0.1476, 0.8596, 0.8333], ["O", 0.827, 0.1564, 0.378], ["O", 0.0216, 0.6754, 0.1846], ["O", 0.8294, 0.3291, 0.0502], ["P", 0.5552, 0.0778, 0.733], ["O", 0.5674, 0.2319, 0.0453], ["N", 0.8483, 0.1347, 0.9517], ["P", 0.6273, 0.4205, 0.4727], ["N", 0.2864, 0.723, 0.7386], ["P", 0.0717, 0.974, 0.2641], ["O", 0.1657, 0.2185, 0.0023], ["O", 0.2, 0.0927, 0.7465], ["O", 0.4967, 0.9705, 0.7318], ["O", 0.5312, 0.5802, 0.217], ["O", 0.7091, 0.8738, 0.6826], ["P", 0.0397, 0.3534, 0.7995], ["P", 0.3058, 0.5969, 0.7295], ["P", 0.0662, 0.5614, 0.1497], ["P", 0.4667, 0.5039, 0.31], ["O", 0.682, 0.4784, 0.1014], ["B", 0.4082, 0.3972, 0.1215], ["N", 0.0638, 0.605, 0.8123], ["O", 0.7823, 0.9562, 0.8531], ["O", 0.3181, 0.1131, 0.0934], ["O", 0.6824, 0.7776, 0.8558], ["O", 0.3478, 0.7079, 0.0033], ["O", 0.1128, 0.9849, 0.591], ["P", 0.0826, 0.9063, 0.9463], ["O", 0.4625, 0.3686, 0.6527], ["P", 0.0637, 0.2111, 0.2476], ["N", 0.0451, 0.8123, 0.4947], ["N", 0.0164, 0.6164, 0.5899]]}, "run_times": ["r²SCAN and HSE06 on the channel's crystal in our DFT code (8 atoms): 8 s on 16 vCPUs (Intel Xeon).", "melt, quench and vibrations of the glass with PET-MAD, 6 runs (108 atoms): 973 to 1,247 s each on 4 vCPUs (Intel Xeon).", "r²SCAN relaxation of the glass in our DFT code, 4 runs (108 atoms): 296 to 1,444 s each on 16 vCPUs (AMD EPYC, Intel Xeon).", "levels of the glass in our DFT code, once with HSE06 and twice with dielectric-dependent PBE0, 4 runs (108 atoms): 192 to 356 s each on 16 vCPUs (AMD EPYC, Intel Xeon).", "r²SCAN relaxation of the glass in our DFT code, with no result, 2 runs: 371 to 1,265 s each on 16 vCPUs (AMD EPYC).", "melt and quench of the insulator on the channel with PET-MAD, 10 runs (287 atoms): 872 to 4,203 s each on 16 vCPUs (AMD EPYC, Intel Xeon).", "r²SCAN relaxation of the stack in our DFT code, 10 runs (383 atoms): 335 to 662 s each on 16 vCPUs (Intel Xeon)."]}